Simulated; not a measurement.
{"material": "YGe on AlAs(110)", "family": "metallic compounds on III–V and II–VI semiconductors", "design": {"semiconductor": "AlAs", "face": "(110)", "contact": "YGe"}, "name": "YGe on AlAs(110)", "semiconductor": "AlAs", "semiconductor_face": "(110)", "contact": "YGe", "contact_structure": "CrB type", "contact_space_group": "Cmcm", "spin": "none, so any magnetic order is left out", "terminating_element": null, "segregated_element": null, "method": "Periodic cells of alternating semiconductor and contact, each with two interfaces and its own orientation of the contact, which takes the strain. The learned potential PET-MAD chose each cell's endings and arrangement. Our DFT code then relaxed all but the semiconductor's middle in r²SCAN (PAW, 480 eV). A barrier joins r²SCAN's Fermi level to the bulk's HSE06 band edges through the electrostatic potential in that middle, with spin–orbit coupling in the valence edge. It and the interface energy are means of the cell's two interfaces. The interface energy is against the bulk semiconductor and the strained contact, whose strain energy is the learned potential's, at the chemical potentials given, which are in the middle of any range that is left free, and against the pure element for any added atoms. That with no reservoir has each cell at the potentials that favour it least, of those that the two crystals allow. A relaxation has settled once its forces are under 0.12 eV/Å and the next step promises under 0.03 eV, or once they are under 0.35 eV/Å and two steps have gained under 0.03 eV.", "check_against_measurements": {"summary": "This method failed its comparison with measurements on such contacts. Against 47 published barriers of cleanly laid contacts on III–V crystals, nearly all pure metals and two on an antimony-covered face, it was 0.30 eV off (root mean square), and 0.19 eV too low on average. The difference between two contacts on one crystal was 0.22 eV off, which is worse than the 0.17 eV of predicting none, though the difference between two semiconductors under one metal did beat that. These compounds, the ordered alloys and interface energies are unchecked. So these values are this method's, and aren't known to be a real contact's.", "properties": {}}, "notes": ["arsenic's chemical potential is against its layers as r²SCAN relaxed them, which lie much further apart than in grey arsenic", "every interface is clean and at 0 K; the search lets the outer 3 to 4 Å of each crystal mix, which for a reactive metal can take up most or all of the contact, as that may be only 11 Å thick", "the search is short and can miss the lowest arrangement, and the barriers have no image lowering or band bending", "the k-mesh is shifted to leave out the zone's centre, so states at a band's very edge aren't sampled; a negative barrier means that the Fermi level lies in the band, and its size is rough", "VASP supplied the band edges' small steps from the k-mesh to the true extrema, and the spin–orbit shift"], "caution": "Some of these results are doubtful; see the notes after them.", "electron_barrier_eV": 0.84, "hole_barrier_eV": 1.15, "hse06_band_gap_eV": 1.99, "interface_energy_J_per_m2": -0.4, "interface_energy_with_no_reservoir_J_per_m2": 0.92, "values_are": "means over the cells", "cells_without_a_result": 0, "barrier_standard_error_eV": 0.27, "barrier_standard_error_is": "from these cells' scatter", "chemical_potentials_against_the_elements_eV": {"Al": -0.63, "As": -0.63, "Y": -1.0, "Ge": -1.0}, "cells": [{"contact_face": "(110)", "contact_strains_percent": [1.5, -1.7], "area_angstrom2": 45.6, "formula": "Al22As26Ge12Y16", "electron_barrier_eV": 1.11, "hole_barrier_eV": 0.88, "interface_energy_J_per_m2": -0.54, "k_mesh": [4, 4, 1], "largest_force_eV_per_angstrom": 0.059, "relaxation_settled": true, "thickest_mixed_layer_angstrom": 0.0, "contact_atoms": 28, "contact_atoms_over_3.6_angstrom_from_the_semiconductors": 20, "structure_from_the_learned_potential": {"lattice_angstrom": [[4.014, 5.676, 0.0], [-4.014, 5.676, 0.0], [1.996, 1.772, 38.648]], "species": ["Ge", "Ge", "Ge", "Ge", "Y", "Y", "Y", "Y", "As", "As", "As", "As", "Al", "Al", "Al", "Al", "As", "As", "Al", "As", "Al", "As", "Al", "As", "Al", "As", "Al", "As", "Al", "As", "Al", "As", "Al", "As", "Al", "As", "Al", "As", "Al", "As", "Al", "As", "Al", "As", "Al", "As", "As", "As", "Al", "Al", "Al", "Al", "As", "As", "As", "As", "Y", "Y", "Y", "Y", "Ge", "Ge", "Ge", "Ge", "Y", "Y", "Y", "Y", "Ge", "Ge", "Ge", "Ge", "Y", "Y", "Y", "Y"], "cartesian_positions_angstrom": [[0.003, 3.224, -15.724], [0.004, 8.9, -15.724], [2.008, 7.317, -14.867], [-2.006, 7.317, -14.867], [2.011, 4.566, -13.997], [-2.003, 4.566, -13.997], [-0.002, 7.446, -12.514], [-0.002, 1.77, -12.514], [0.003, 4.564, -12.074], [0.003, 10.241, -12.074], [-2.003, 7.15, -10.167], [2.011, 7.15, -10.167], [0.004, 11.322, -9.907], [0.004, 5.645, -9.907], [2.009, 8.471, -8.085], [-2.005, 8.471, -8.085], [0.002, 9.881, -7.974], [0.002, 4.205, -7.974], [0.0, 0.0, -6.021], [-2.007, 7.095, -6.021], [0.0, 5.676, -6.021], [2.007, 7.095, -6.021], [2.007, 2.838, -4.014], [0.0, 9.934, -4.014], [2.007, 8.514, -4.014], [0.0, 4.257, -4.014], [0.0, 0.0, -2.007], [-2.007, 7.095, -2.007], [0.0, 5.676, -2.007], [2.007, 7.095, -2.007], [-2.007, 8.514, 0.0], [0.0, 9.934, 0.0], [-2.007, 2.838, 0.0], [0.0, 4.257, 0.0], [0.0, 0.0, 2.007], [-2.007, 7.095, 2.007], [0.0, 5.676, 2.007], [2.007, 7.095, 2.007], [2.007, 2.838, 4.014], [0.0, 9.934, 4.014], [-2.007, 2.838, 4.014], [0.0, 4.257, 4.014], [0.0, 0.0, 6.021], [-2.007, 7.095, 6.021], [0.0, 5.676, 6.021], [2.007, 7.095, 6.021], [-0.002, 4.204, 7.974], [-0.002, 9.88, 7.974], [2.004, 8.468, 8.086], [-2.01, 8.468, 8.086], [-0.002, 5.643, 9.908], [-0.002, 11.32, 9.908], [-2.008, 7.15, 10.171], [2.005, 7.15, 10.171], [-0.008, 10.242, 12.08], [-0.008, 4.565, 12.08], [-0.01, 7.441, 12.518], [-0.01, 1.764, 12.518], [-2.011, 4.672, 14.005], [2.002, 4.671, 14.005], [2.002, 7.584, 14.869], [-2.012, 7.584, 14.869], [-0.007, 0.336, 15.738], [-0.007, 6.013, 15.738], [-0.006, 3.256, 16.777], [-0.006, 8.932, 16.777], [2.0, 6.214, 17.9], [-2.013, 6.214, 17.9], [2.0, 3.486, 18.976], [-2.013, 3.486, 18.976], [-0.007, 7.522, 19.677], [-0.007, 1.846, 19.677], [-0.007, 4.794, 20.762], [-0.007, 10.47, 20.762], [2.0, 7.753, 21.879], [-2.014, 7.753, 21.879]]}, "structure_relaxed_in_r2scan": {"lattice_angstrom": [[4.014, 5.676, 0.0], [-4.014, 5.676, 0.0], [2.0, 1.841, 38.615]], "species": ["Ge", "Ge", "Ge", "Ge", "Y", "Y", "Y", "Y", "As", "As", "As", "As", "Al", "Al", "Al", "Al", "As", "As", "Al", "As", "Al", "As", "Al", "As", "Al", "As", "Al", "As", "Al", "As", "Al", "As", "Al", "As", "Al", "As", "Al", "As", "Al", "As", "Al", "As", "Al", "As", "Al", "As", "As", "As", "Al", "Al", "Al", "Al", "As", "As", "As", "As", "Y", "Y", "Y", "Y", "Ge", "Ge", "Ge", "Ge", "Y", "Y", "Y", "Y", "Ge", "Ge", "Ge", "Ge", "Y", "Y", "Y", "Y"], "cartesian_positions_angstrom": [[0.002, 3.215, -15.682], [0.002, 8.892, -15.682], [2.01, 7.312, -14.884], [-2.004, 7.312, -14.884], [2.01, 4.569, -14.007], [-2.004, 4.569, -14.007], [0.003, 7.471, -12.517], [0.003, 1.795, -12.517], [0.003, 4.576, -12.064], [0.003, 10.252, -12.064], [-2.005, 7.15, -10.157], [2.009, 7.15, -10.157], [0.002, 11.328, -9.9], [0.002, 5.652, -9.9], [2.008, 8.474, -8.085], [-2.005, 8.474, -8.085], [0.001, 9.884, -7.971], [0.001, 4.207, -7.971], [0.0, 0.0, -6.021], [-2.007, 7.095, -6.021], [0.0, 5.676, -6.021], [2.007, 7.095, -6.021], [2.007, 2.838, -4.014], [0.0, 9.934, -4.014], [2.007, 8.514, -4.014], [0.0, 4.257, -4.014], [0.0, 0.0, -2.007], [-2.007, 7.095, -2.007], [0.0, 5.676, -2.007], [2.007, 7.095, -2.007], [-2.007, 8.514, 0.0], [0.0, 9.934, 0.0], [-2.007, 2.838, 0.0], [0.0, 4.257, 0.0], [0.0, 0.0, 2.007], [-2.007, 7.095, 2.007], [0.0, 5.676, 2.007], [2.007, 7.095, 2.007], [2.007, 2.838, 4.014], [0.0, 9.934, 4.014], [-2.007, 2.838, 4.014], [0.0, 4.257, 4.014], [0.0, 0.0, 6.021], [-2.007, 7.095, 6.021], [0.0, 5.676, 6.021], [2.007, 7.095, 6.021], [-0.001, 4.202, 7.969], [-0.001, 9.879, 7.969], [2.006, 8.469, 8.087], [-2.008, 8.469, 8.087], [-0.002, 5.641, 9.903], [-0.002, 11.317, 9.903], [-2.009, 7.145, 10.159], [2.005, 7.145, 10.159], [-0.002, 10.22, 12.062], [-0.002, 4.544, 12.062], [-0.003, 7.412, 12.521], [-0.003, 1.736, 12.521], [-2.01, 4.662, 14.016], [2.003, 4.662, 14.016], [2.003, 7.583, 14.887], [-2.011, 7.583, 14.887], [-0.004, 0.323, 15.699], [-0.004, 5.999, 15.699], [-0.004, 3.259, 16.762], [-0.004, 8.935, 16.762], [2.003, 6.246, 17.877], [-2.011, 6.246, 17.877], [2.003, 3.505, 18.972], [-2.011, 3.505, 18.972], [-0.004, 7.543, 19.657], [-0.004, 1.867, 19.657], [-0.004, 4.804, 20.751], [-0.004, 10.48, 20.751], [2.003, 7.792, 21.859], [-2.011, 7.792, 21.859]]}}, {"contact_face": "(010)", "contact_strains_percent": [5.5, -4.5], "area_angstrom2": 68.4, "formula": "Al34As40Ge16Y25", "electron_barrier_eV": 0.57, "hole_barrier_eV": 1.42, "interface_energy_J_per_m2": -0.25, "rough_electron_barriers_at_the_semiconductors_upper_and_lower_faces_from_the_field_in_its_middle_eV": [0.85, 0.3], "k_mesh": [6, 2, 1], "largest_force_eV_per_angstrom": 0.081, "relaxation_settled": true, "thickest_mixed_layer_angstrom": 2.6, "contact_atoms": 41, "contact_atoms_over_3.6_angstrom_from_the_semiconductors": 25, "structure_from_the_learned_potential": {"lattice_angstrom": [[0.0, 5.676, 0.0], [-12.041, 0.0, 0.0], [1.911, 0.221, 39.686]], "species": ["Ge", "Ge", "Ge", "Ge", "Y", "Y", "Y", "Y", "Y", "Y", "Y", "As", "As", "As", "As", "Y", "Al", "Y", "As", "Al", "Al", "As", "As", "Al", "Al", "As", "Al", "Al", "As", "As", "Al", "As", "Al", "As", "Al", "As", "Al", "As", "Al", "As", "Al", "As", "Al", "As", "Al", "As", "Al", "As", "Al", "As", "Al", "As", "Al", "As", "Al", "As", "Al", "As", "Al", "As", "Al", "As", "Al", "As", "Al", "As", "Al", "As", "Al", "As", "Al", "As", "As", "As", "As", "Al", "Al", "Al", "Al", "Al", "Al", "As", "As", "As", "As", "As", "As", "Y", "Y", "Y", "Y", "Y", "Y", "Y", "Y", "Ge", "Ge", "Ge", "Ge", "Ge", "Ge", "Ge", "Ge", "Y", "Y", "Y", "Y", "Y", "Y", "Y", "Y", "Ge", "Ge", "Ge", "Ge"], "cartesian_positions_angstrom": [[-11.903, 2.174, -16.56], [-5.93, 2.087, -16.565], [-2.895, 4.984, -16.486], [-9.018, 4.908, -16.444], [-2.871, 2.159, -16.091], [-8.897, 2.083, -16.059], [-5.91, 4.934, -16.075], [-11.94, 5.015, -15.856], [-5.887, 1.989, -13.56], [-8.857, 5.002, -13.45], [-3.019, 4.931, -13.456], [-2.918, 2.099, -13.328], [-8.889, 2.161, -13.284], [-5.944, 4.81, -13.227], [-11.974, 4.976, -12.772], [-11.9, 2.146, -12.665], [-3.648, 2.915, -11.114], [-8.025, 2.906, -10.717], [-5.677, 1.471, -10.29], [-8.449, 5.683, -10.352], [-0.01, 5.566, -10.244], [-1.944, 1.443, -10.028], [-10.351, 1.617, -10.009], [-3.817, 5.429, -10.144], [-5.936, 2.792, -8.077], [-8.02, 4.28, -8.143], [-1.99, 2.805, -7.987], [-10.111, 2.893, -7.949], [-0.053, 4.304, -8.092], [-3.982, 4.247, -7.986], [0.0, 0.0, -6.021], [-2.007, 1.419, -6.021], [-8.028, 0.0, -6.021], [-10.034, 1.419, -6.021], [-4.014, 0.0, -6.021], [-6.021, 1.419, -6.021], [-10.034, 2.838, -4.014], [0.0, 4.257, -4.014], [-6.021, 2.838, -4.014], [-8.028, 4.257, -4.014], [-2.007, 2.838, -4.014], [-4.014, 4.257, -4.014], [-8.028, 0.0, -2.007], [-10.034, 1.419, -2.007], [-4.014, 0.0, -2.007], [-6.021, 1.419, -2.007], [0.0, 0.0, -2.007], [-2.007, 1.419, -2.007], [-6.021, 2.838, 0.0], [-8.028, 4.257, 0.0], [-2.007, 2.838, 0.0], [-4.014, 4.257, 0.0], [-10.034, 2.838, 0.0], [-12.041, 4.257, 0.0], [-4.014, 0.0, 2.007], [-6.021, 1.419, 2.007], [0.0, 0.0, 2.007], [-2.007, 1.419, 2.007], [-8.028, 0.0, 2.007], [-10.034, 1.419, 2.007], [-2.007, 2.838, 4.014], [-4.014, 4.257, 4.014], [-10.034, 2.838, 4.014], [0.0, 4.257, 4.014], [-6.021, 2.838, 4.014], [-8.028, 4.257, 4.014], [0.0, 0.0, 6.021], [-2.007, 1.419, 6.021], [-8.028, 0.0, 6.021], [-10.034, 1.419, 6.021], [-4.014, 0.0, 6.021], [-6.021, 1.419, 6.021], [-4.019, 4.23, 7.997], [-11.982, 4.235, 8.075], [-8.097, 4.233, 8.073], [-1.954, 2.89, 7.956], [-6.083, 2.888, 7.958], [-10.04, 2.712, 8.144], [-4.02, 0.408, 9.51], [-0.115, 5.688, 10.044], [-7.927, 5.684, 10.04], [-6.072, 1.578, 9.983], [-1.969, 1.583, 9.984], [-10.038, 1.37, 10.345], [-0.866, 5.016, 12.404], [-7.176, 5.001, 12.399], [-4.034, 2.35, 12.682], [-6.856, 2.223, 12.738], [-1.215, 2.236, 12.741], [-10.037, 5.384, 12.803], [-4.036, 5.153, 12.877], [-0.928, 5.181, 15.296], [-7.049, 5.163, 15.296], [-10.003, 2.352, 15.368], [-3.983, 2.318, 15.445], [-10.035, 5.184, 15.787], [-7.033, 2.317, 15.839], [-4.045, 5.15, 15.826], [-0.984, 2.323, 15.831], [-11.391, 3.881, 17.728], [-8.368, 1.023, 17.737], [-5.398, 3.858, 17.741], [-2.298, 1.061, 17.744], [-11.386, 1.029, 18.285], [-8.43, 3.847, 18.292], [-5.402, 1.005, 18.293], [-2.375, 3.89, 18.28], [-11.416, 3.89, 20.718], [-8.393, 0.976, 20.73], [-5.412, 3.861, 20.717], [-2.36, 1.041, 20.7], [-11.344, 1.057, 21.293], [-8.438, 3.827, 21.342], [-5.326, 1.045, 21.234], [-2.335, 3.898, 21.236]]}, "structure_relaxed_in_r2scan": {"lattice_angstrom": [[0.0, 5.676, 0.0], [-12.041, 0.0, 0.0], [2.205, 0.452, 39.656]], "species": ["Ge", "Ge", "Ge", "Ge", "Y", "Y", "Y", "Y", "Y", "Y", "Y", "As", "As", "As", "As", "Y", "Al", "Y", "As", "Al", "Al", "As", "As", "Al", "Al", "As", "Al", "Al", "As", "As", "Al", "As", "Al", "As", "Al", "As", "Al", "As", "Al", "As", "Al", "As", "Al", "As", "Al", "As", "Al", "As", "Al", "As", "Al", "As", "Al", "As", "Al", "As", "Al", "As", "Al", "As", "Al", "As", "Al", "As", "Al", "As", "Al", "As", "Al", "As", "Al", "As", "As", "As", "As", "Al", "Al", "Al", "Al", "Al", "Al", "As", "As", "As", "As", "As", "As", "Y", "Y", "Y", "Y", "Y", "Y", "Y", "Y", "Ge", "Ge", "Ge", "Ge", "Ge", "Ge", "Ge", "Ge", "Y", "Y", "Y", "Y", "Y", "Y", "Y", "Y", "Ge", "Ge", "Ge", "Ge"], "cartesian_positions_angstrom": [[-11.966, 2.112, -16.583], [-5.919, 2.074, -16.533], [-2.826, 5.049, -16.327], [-8.962, 4.914, -16.41], [-2.925, 2.199, -16.104], [-8.963, 2.075, -16.089], [-5.902, 4.905, -16.093], [-11.946, 4.958, -15.878], [-5.859, 2.04, -13.531], [-8.811, 5.023, -13.443], [-2.966, 4.997, -13.427], [-2.867, 2.167, -13.323], [-8.875, 2.182, -13.313], [-5.898, 4.848, -13.22], [-11.94, 5.003, -12.724], [-11.853, 2.174, -12.666], [-3.539, 2.973, -11.086], [-7.995, 2.86, -10.74], [-5.553, 1.607, -10.338], [-8.629, 5.645, -10.34], [0.033, 5.569, -10.225], [-1.922, 1.412, -9.982], [-10.394, 1.66, -10.006], [-3.802, 5.476, -10.114], [-5.925, 2.79, -8.097], [-8.033, 4.272, -8.133], [-1.982, 2.811, -7.987], [-10.12, 2.899, -7.953], [-0.051, 4.316, -8.077], [-3.989, 4.254, -7.973], [0.0, 0.0, -6.021], [-2.007, 1.419, -6.021], [-8.028, 0.0, -6.021], [-10.034, 1.419, -6.021], [-4.014, 0.0, -6.021], [-6.021, 1.419, -6.021], [-10.034, 2.838, -4.014], [0.0, 4.257, -4.014], [-6.021, 2.838, -4.014], [-8.028, 4.257, -4.014], [-2.007, 2.838, -4.014], [-4.014, 4.257, -4.014], [-8.028, 0.0, -2.007], [-10.034, 1.419, -2.007], [-4.014, 0.0, -2.007], [-6.021, 1.419, -2.007], [0.0, 0.0, -2.007], [-2.007, 1.419, -2.007], [-6.021, 2.838, 0.0], [-8.028, 4.257, 0.0], [-2.007, 2.838, 0.0], [-4.014, 4.257, 0.0], [-10.034, 2.838, 0.0], [-12.041, 4.257, 0.0], [-4.014, 0.0, 2.007], [-6.021, 1.419, 2.007], [0.0, 0.0, 2.007], [-2.007, 1.419, 2.007], [-8.028, 0.0, 2.007], [-10.034, 1.419, 2.007], [-2.007, 2.838, 4.014], [-4.014, 4.257, 4.014], [-10.034, 2.838, 4.014], [0.0, 4.257, 4.014], [-6.021, 2.838, 4.014], [-8.028, 4.257, 4.014], [0.0, 0.0, 6.021], [-2.007, 1.419, 6.021], [-8.028, 0.0, 6.021], [-10.034, 1.419, 6.021], [-4.014, 0.0, 6.021], [-6.021, 1.419, 6.021], [-4.019, 4.281, 7.994], [-11.98, 4.252, 8.057], [-8.09, 4.234, 8.062], [-1.982, 2.921, 7.951], [-6.045, 2.9, 7.972], [-10.043, 2.721, 8.154], [-3.995, 0.261, 9.801], [-0.147, 5.722, 10.027], [-7.925, 5.711, 10.028], [-6.07, 1.566, 9.958], [-1.965, 1.609, 9.932], [-10.045, 1.395, 10.353], [-0.934, 4.977, 12.376], [-7.192, 4.981, 12.4], [-4.059, 2.24, 12.727], [-6.87, 2.213, 12.684], [-1.24, 2.187, 12.701], [-10.079, 5.383, 12.76], [-4.077, 5.047, 12.854], [-0.93, 5.142, 15.314], [-7.091, 5.171, 15.318], [-10.06, 2.324, 15.406], [-3.991, 2.273, 15.476], [-10.065, 5.164, 15.711], [-7.047, 2.342, 15.798], [-4.058, 5.111, 15.782], [-1.011, 2.263, 15.764], [-11.37, 3.854, 17.785], [-8.378, 1.026, 17.74], [-5.416, 3.821, 17.71], [-2.336, 0.989, 17.77], [-11.42, 1.005, 18.278], [-8.428, 3.853, 18.269], [-5.42, 0.961, 18.273], [-2.356, 3.828, 18.257], [-11.344, 3.956, 20.712], [-8.324, 1.081, 20.692], [-5.326, 3.87, 20.681], [-2.321, 1.027, 20.707], [-11.307, 1.101, 21.271], [-8.351, 3.937, 21.287], [-5.358, 1.025, 21.184], [-2.362, 3.859, 21.177]]}}], "notes_on_the_results": {"notes": ["in cells 1 and 2 the two interfaces together are rich in the semiconductor's anions, as the search could choose among a face's endings and add atoms; a real contact with fewer to draw on could have another barrier", "in 1 of its 2 cells the two crystals have mixed, so the interface isn't abrupt: the barrier there is that of the mixed layer found, and not of the contact's own crystal and face, and the interface energy includes the heat of that reaction, as far as this thin cell and short search let it go", "the search could add or remove atoms at the chemical potentials given, as if from a reservoir, and the interface energy includes what that gained; had the two crystals been their only source, with pure elements left over, the same cells would give 0.92 J/m², or less if those elements reacted in turn"]}, "run_times": ["structure search with the learned potential PET-MAD, 5 runs (76 to 173 atoms): 342 to 741 s each on 16 vCPUs (AMD EPYC).", "r²SCAN relaxation in our DFT code, 2 runs (76 to 115 atoms): 80 to 218 s each on 16 vCPUs (AMD EPYC, Intel Xeon).", "r²SCAN single point in our DFT code (76 atoms): 339 s on 16 vCPUs (Intel Xeon).", "r²SCAN single point in our DFT code (115 atoms): 169 s on 16 vCPUs (AMD EPYC)."]}